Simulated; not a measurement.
{"formula": "K2AgMgBr5", "space_group": "Cmc2_1", "property": "Bader charges", "method": {"name": "r²SCAN+rVV10, with Bader's analysis of the density", "program": "our DFT code", "known_error": "In our tests on over 100 crystals, our DFT code's and VASP's mean charges of an element differed by 0.01 e in the median, and by about 0.3 e at most, in perchlorates, where our DFT code's match a calculation with all the electrons."}, "notes": ["Sites are numbered by element in the order of the structure's list, and are given only where an element's atoms differ by 0.05 e or more.", "A Bader charge is not an oxidation state: in a salt it's usually smaller, and in an alloy it also counts how the atoms share the space.", "Our own script averages the atoms' charges, and gives any maximum of the density on a bond between two like atoms of a non-metal or metalloid to those atoms.", "The remaining notes are on the crystal's structure and ground state.", "r²SCAN+rVV10 puts Cu's and Ag's filled d levels too high, so such a compound's gap is typically 1 to 2 eV too narrow, and can close."], "caution": "The crystal's structure or ground state is in some doubt; see the notes after the results.", "values": {"mean_charges_e": {"K": 0.85, "Ag": 0.47, "Mg": 1.7, "Br": -0.77}, "charges_of_unlike_sites_e": {"Br1": -0.86, "Br2": -0.71, "Br3": -0.76, "Br4": -0.7, "Br5": -0.84}, "mean_basin_volumes_Å3": {"K": 21.0, "Ag": 22.0, "Mg": 6.2, "Br": 38.2}}, "structure": {"cell": {"a": 4.337, "b": 19.261, "c": 12.506}, "sites": [["K", "4a", 0, 0.1075, 0], ["K", "4a", 0, 0.1287, 0.3746], ["Ag", "4a", 0, 0.2307, 0.7059], ["Mg", "4a", 0, 0.4081, 0.1589], ["Br", "4a", 0, 0.0388, 0.7339], ["Br", "4a", 0, 0.3153, 0.3315], ["Br", "4a", 0, 0.2951, 0.0464], ["Br", "4a", 0, 0.3664, 0.6883], ["Br", "4a", 0, 0.4794, 0.9838]], "relaxed_in": "r²SCAN+rVV10", "starting_structure": "a calculated one from the Alexandria database"}, "ground_state": {"method": "r²SCAN+rVV10", "program": "our DFT code", "energy_above_hull_meV_per_atom": 31, "magnetic_order": "none"}, "notes_on_the_results": {"notes": ["The remaining notes are on the crystal's structure and ground state.", "The crystal's relaxation moved far from the starting structure."]}, "run_times": {"this_property": ["Our DFT code, r²SCAN+rVV10 single point with Bader charges (18 atoms, 80 k-points): 23 s on 16 vCPUs (Intel Xeon)."]}}